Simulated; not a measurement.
{"formula": "RbTl2Br3", "space_group": "Immm", "property": "refractive index and optical absorption", "method": {"name": "r²SCAN with spin–orbit coupling, by independent particles, with the shift that would give HSE06's gap without the coupling, and without excitons, local fields or phonons", "program": "dft", "known_error": "In our tests it missed 15 measured gaps of compounds of Tl, Pb or Bi by 0.4 eV on average, mostly too low, and eight refractive indices were 4% too high."}, "notes": ["Each transition is smeared by 0.1 eV, which limits how well an onset is placed.", "In our tests on five halides of Tl or Pb, HSE06's gap with the coupling was 0.4 to 1.0 eV narrower than the measured one.", "The remaining notes are on the crystal's structure and ground state.", "Without spin–orbit coupling, the gap in r²SCAN+rVV10 of a halide of Tl or Pb is typically about 10% too narrow.", "With spin–orbit coupling a gap in r²SCAN+rVV10 is usually too narrow, so it needn't be nearer the real one than the gap without."], "structure": {"cell": {"a": 4.723, "b": 6.674, "c": 14.18}, "sites": [["Rb", "2a", 0, 0, 0], ["Tl", "4i", 0, 0, 0.3341], ["Br", "2d", 0.5, 0, 0.5], ["Br", "4j", 0.5, 0, 0.1713]], "relaxed_in": "r²SCAN+rVV10", "starting_structure": "a calculated one from the Alexandria database"}, "values": {"refractive_index_at_long_wavelengths": 2.02, "electronic_permittivity": 4.07, "refractive_index_at_589_nm": 2.12, "refractive_index_at_589_nm_by_polarisation": {"along a": 2.11, "along b": 2.15, "along c": 2.1}, "birefringence_at_long_wavelengths": 0.032, "birefringence_at_589_nm": 0.053, "abbe_number": 13, "onset_of_direct_absorption_at_1_per_μm_eV": 3.34, "onset_above_band_gap_eV": 0.01, "onset_of_direct_absorption_at_10_per_μm_eV": 3.65, "direct_absorption_at_589_nm_per_μm": 0, "efficiency_of_an_ideal_solar_cell_0.5_μm_thick_by_direct_absorption_percent": 2.0}, "ground_state": {"method": "r²SCAN+rVV10", "program": "dft", "energy_above_hull_meV_per_atom": 25, "magnetic_order": "none"}, "notes_on_the_results": {"notes": ["Every transition is moved up by 0.39 eV, which without the coupling would make the least direct gap 3.67 eV, as in HSE06. The coupling narrows r²SCAN's least direct gap by 0.33 eV, to 2.95 eV, which the shift makes 3.34 eV. It narrows r²SCAN's band gap by 0.33 eV, and the same change turns the 3.66 eV in HSE06 into 3.34 eV.", "The polarisations' onsets lie close together: their spread, from where one reaches 1 per μm to where all do, is 0.04 eV.", "Up to 10 eV, the mean ε₂, smoothed by 0.1 eV, has a peak of 5.8 at 5.4 eV.", "Without the coupling, by the same functional and shift, absorption would reach 1 per μm at 3.69 eV, which is 0.03 eV above its band gap of 3.66 eV; the spread between polarisations would be 0.11 eV; the index at 589 nm would be 2.07; the Abbe number would be 16.0; a film's efficiency would be 0.6%."]}, "run_times": {"this_property": ["r²SCAN single point, 2 runs (6 atoms): 11 s (48 k-points) and 15 s (200 k-points) on 4 vCPUs (Intel Xeon).", "r²SCAN single point with band energies, 3 runs (6 atoms, 48 k-points): from 9 s (bands at 10 k-points) to 19 s (bands at 63 k-points) on 4 vCPUs (Intel Xeon), summing to 42 s.", "HSE06 single point with band energies, 2 runs (6 atoms, 32 k-points): 11 s (bands at 1 k-point) and 13 s (bands at 4 k-points) on 16 vCPUs (Intel Xeon).", "r²SCAN+SOC single point with band energies (6 atoms, 48 k-points, with a search for the band edges over many further k-points): 7 s on 16 vCPUs (Intel Xeon).", "r²SCAN+SOC single point with independent-particle optics (6 atoms, 72 k-points, 4,608-point k-mesh for the optics, 134 bands): 5.0 min on 16 vCPUs (Intel Xeon).", "r²SCAN single point with independent-particle optics (6 atoms, 72 k-points, 4,608-point k-mesh for the optics, 67 bands): 44 s on 16 vCPUs (Intel Xeon).", "r²SCAN single point with independent-particle optics (6 atoms, 72 k-points, 67 bands, k·p interpolation between the k-points): 55 s on 4 vCPUs (Intel Xeon).", "Together these used 1.8 vCPU-hours."]}}